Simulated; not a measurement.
{"formula": "Ni6PdPt12", "space_group": "R-3", "property": "plasma frequency and Fermi velocity", "method": {"name": "r²SCAN", "program": "The DFT code and BoltzTraP2 26.3.1", "known_error": "In our tests on 28 metals, its plasma frequencies missed the measured ones by 13% in the median and were mostly too high, most of all in the magnets Fe and FeSn, at 1.7 and 2.6 times the measured."}, "notes": ["BoltzTraP2 interpolated the bands from 10451 irreducible k-points. The sums over the Fermi surface are at 300 K, without spin–orbit coupling. The plasma frequency is Drude's, unscreened. All electrons are taken to have one mean free path λ, which isn't calculated. Correlations that make electrons heavier are left out.", "These are the figures of the magnetic order that is given, and can change much with that order.", "The remaining notes are on the crystal's structure and ground state.", "r²SCAN can give a metal moments that are too large, or that the real one lacks, and can choose the wrong order."], "values": {"plasma_frequency_eV": 3.35, "rms_fermi_velocity_1e5_m_per_s": 2.32, "resistivity_times_mean_free_path_1e-16_ohm_m2": 12.8, "lowest_plasma_frequency_eV": 3.26, "highest_plasma_frequency_eV": 3.54, "resistivity_times_mean_free_path_along_best_axis_1e-16_ohm_m2": 12.7, "resistivity_times_mean_free_path_along_worst_axis_1e-16_ohm_m2": 12.9, "spin_polarisation_of_current_percent": 22}, "structure": {"cell": {"a": 11.784, "c": 6.657}, "sites": [["Ni", "18f", 0.0343, 0.281, 0.3331], ["Pd", "3a", 0, 0, 0], ["Pt", "18f", 0.0119, 0.1423, 0.6628], ["Pt", "18f", 0.0654, 0.5618, 0.6692]], "relaxed_in": "r²SCAN", "starting_structure": "a calculated one from the Alexandria database"}, "ground_state": {"method": "r²SCAN", "program": "dft", "energy_above_hull_meV_per_atom": 44, "magnetic_order": "ferromagnetic"}, "notes_on_the_results": {"notes": ["The plasma frequency is 3.26 eV in the ab plane and 3.54 along c, with a root mean square of 3.35.", "The resistivity times λ is 12.9 × 10⁻¹⁶ Ω m² in the ab plane and 12.7 along c, with a harmonic mean of 12.8.", "The mean plasma frequency is 2.61 eV for the majority spin and 2.10 eV for the minority spin, which add in squares. In these sums the two spins have 0.30 and 0.82 states per eV and atom, with root-mean-square velocities of 3.48 and 1.70 × 10⁵ m/s. With one relaxation time, the current's spin polarisation is 22%, in favour of the majority spin."]}, "run_times": {"this_property": ["r²SCAN single point with band energies, 76 runs (19 atoms, 392 k-points, spin-polarised): from 49 s (bands at 200 k-points) to 4.2 min (bands at 243 k-points) on 16 vCPUs, summing to 3.2 h.", "BoltzTraP2, band interpolation and Boltzmann transport, 4 runs (19 atoms): from 5 s (28 bands, 60 irreducible k-points) to 22 s (30 bands, 1,170 irreducible k-points) on 4 vCPUs (AMD EPYC), summing to 53 s.", "BoltzTraP2, band interpolation and Boltzmann transport, 2 runs (19 atoms, 30 bands): 57 s (3,299 irreducible k-points) and 5.6 min (10,451 irreducible k-points) on 32 vCPUs (AMD EPYC).", "Together these used 55 vCPU-hours."]}}